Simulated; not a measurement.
{"formula": "Bi10O12(SeO4)3", "space_group": "C2", "property": "point defect", "of": {"defect": "Bi vacancy", "site": ["Bi", "4c", 0.2412, 0.4961, 0.8152]}, "method": {"name": "r²SCAN supercell at one k-point, searched from several starting structures in PBEsol, corrected for its size, and set against HSE06's band edges", "program": "VASP 6.6.1, with our DFT code for the band edges and the permittivity, and pydefect 0.10.1 for the correction"}, "notes": ["Each charge's spin was chosen at a k-point that splits degenerate levels, and in PBEsol unless another came close there, so a higher one may be the true one. Only the nearest neighbours are listed, so longer bonds may be left out. In such a compound of Bi, HSE06's gap may be too wide as well as too narrow, and the levels' depths err with it. The edges' error also passes into the formation energies of charged states, and of those with a shallow or localised carrier.", "The remaining notes are on the crystal's structure and ground state.", "With spin–orbit coupling a gap in r²SCAN is usually too narrow, so it needn't be nearer the real one than the gap without."], "caution": "Some of these results are doubtful; see the notes after them.", "structure": {"cell": {"a": 23.791, "b": 5.706, "c": 8.502, "beta": 97}, "sites": [["Bi", "4c", 0.0347, 0, 0.3156], ["Bi", "4c", 0.077, 0.4985, 0.5877], ["Bi", "4c", 0.1463, 0.4959, 0.2398], ["Bi", "4c", 0.1933, 0.9236, 0.5443], ["Bi", "4c", 0.2412, 0.4961, 0.8152], ["Se", "2a", 0, 0.4875, 0], ["Se", "4c", 0.1304, 0.9728, 0.9177], ["O", "2b", 0, 0.2064, 0.5], ["O", "2b", 0, 0.7231, 0.5], ["O", "4c", 0.0201, 0.3278, 0.8553], ["O", "4c", 0.0526, 0.6543, 0.079], ["O", "4c", 0.0798, 0.9031, 0.7759], ["O", "4c", 0.1007, 0.274, 0.3942], ["O", "4c", 0.1077, 0.7578, 0.4154], ["O", "4c", 0.1127, 0.0972, 0.0794], ["O", "4c", 0.1686, 0.7366, 0.9735], ["O", "4c", 0.1739, 0.1518, 0.8371], ["O", "4c", 0.1771, 0.5726, 0.6336], ["O", "4c", 0.2207, 0.7593, 0.3395], ["O", "4c", 0.2235, 0.2758, 0.3129]], "relaxed_in": "r²SCAN", "starting_structure": "a guess, made by putting other elements into another crystal's structure, and relaxing or resizing it with learned potentials"}, "values": {"host_band_gap_eV": 3.91, "stable_charges": [1, -3], "transition_levels": [{"charges": "+1/-3", "above_valence_band_eV": 1.59, "below_conduction_band_eV": 2.32}], "formation_energy_with_fermi_level_at_valence_band_top_eV": {"+1": 0.61, "0": 2.34, "-1": 4.15, "-3": 6.95}, "formation_energy_with_fermi_level_in_mid_gap_eV": 1.09, "growth_for_these_energies": {"chemical_potentials_from_elements_at_0_K_eV": {"Bi": -2.31}, "in_equilibrium_with": ["solid Bi₁₄O₂₀(SeO₄) (structure by analogy)", "solid Bi₂O₂(SeO₃) from the Materials Project"]}, "unpaired_electrons": {"+1": 2, "-3": 0}, "capture_of_a_carrier": {"charge_before": 1, "captures": "electron", "zero_phonon_line_eV": 2.18, "relaxation_energy_eV": 1.43, "mean_phonon_energy_meV": 83, "huang_rhys_factor": null, "classical_barrier_to_nonradiative_capture_eV": 0.1, "emission_peak_if_radiative_eV": null, "emission_width_at_300_K_eV": null}}, "ground_state": {"method": "r²SCAN", "program": "our DFT code", "energy_above_hull_meV_per_atom": 0, "magnetic_order": "none"}, "notes_on_the_results": {"notes": ["Charges from +1 to −3 were calculated, in a supercell of 74 atoms whose images lie 10.2 Å apart. There, at one mean-value k-point, away from Γ, VASP relaxed 44 defect structures with PBEsol, and then, with r²SCAN, the best at each charge that the defect held. A relaxation stops, often at its first step in the second functional, once it is predicted to gain under 4 meV more in the first or 8 meV in the second, and that gain is counted. One that runs out of steps may have up to 50 meV left. The size correction (after Kumagai and Oba) uses a static permittivity of 20 to 44 by axis. Of three sites it is on the one that is lowest at a charge of −3, by 0.59 and 0.97 eV in PBEsol. Its other charges were started only there, and on another site its levels may differ. Of the five sites that Bi has, only three were calculated.", "Aligned by the mean electrostatic potential, HSE06's valence-band top lies 0.51 eV below r²SCAN's, and its conduction-band bottom 0.29 eV above r²SCAN's, whose gap is 3.10 eV with the supercell's settings. These values leave out spin–orbit coupling, which narrows the ground state's gap by 0.28 eV. Unless it is said below, a deep level stays put while those edges move, so its depth changes by that edge's shift.", "The level (+1/−3) takes more than one electron at once (negative U), and there the charge 0 lies 0.14 eV higher, −1 lies 0.37 eV higher and −2 lies 0.49 eV higher with its hole self-trapped (and its self-interaction taken out).", "At a charge of −3, one O atom nearby moves 1.0 Å, and then has 2 Bi at 2.13 to 2.24 Å and 1 O at 2.55 Å, while 2 other O atoms move 0.5 to 0.8 Å. At a charge of +1, with two unpaired electrons and 95% of the atoms' spin on two O, one O atom nearby moves 1.3 Å towards the site, and then has 1 O at 1.23 Å, while one other O atom moves 1.0 Å towards the site.", "At a charge of −1 it or the atoms near it can rearrange, but the best such structure that was found misses being stable by 0.37 eV where it comes nearest: one O atom nearby moves 1.6 Å, and then has 1 O at 1.45 Å.", "By these energies the crystal can't form from O₂ at 1000 K and 1 bar (−1.10 eV for O), so the growth that needs the least of that gas is taken, whether or not it is the best.", "At a charge of +1 the defect can capture an electron from the conduction-band bottom, which frees 2.18 eV. The atoms then move, by 5.6 amu^½ Å in mass-weighted distance, and give 1.43 eV to phonons, so the emission peaks at 0.75 eV. Of that relaxation, 0.32 eV is the correction for the cell's size, mostly for the ions' polarisation beyond it. The motion and its forces are only those within the cell. By the forces that set off that motion, the phonons' mean energy is 83 meV, and so the Huang–Rhys factor is 17. That makes the band 0.81 eV wide at half its height in the cold, and 0.84 eV at 300 K. The two states' parabolas cross 0.10 eV up, which is the classical barrier to capture without light. Any error in HSE06's gap passes into these energies. This capture is at the level (+1/0), 1.73 eV above the valence-band top and 2.18 eV below the conduction-band bottom. That isn't among the levels above, since the state at a charge of 0 misses being stable by 0.14 eV where it comes nearest. In that state, with one unpaired electron and 93% of the atoms' spin on two O, one O atom nearby moves 1.5 Å, and then has 1 O at 1.33 Å. Stiff modes rule the phonons' mean energy, and far softer ones the atoms' motion, so that Huang–Rhys factor can't be trusted. By these energies so much of what the capture frees goes to phonons that it would hardly give light, so its peak and width are only for information. The electron is taken from its band's edge, though by this method it first traps itself in this crystal, by 1.32 eV, which would lower the zero-phonon line by as much. In our tests in GaN, this method's emission peaks were 0.15 to 0.9 eV too low.", "At a charge of −1 at least one starting structure didn't settle, or rearranged the whole cell, and is left out. At a charge of −1 or above, the vacancy's holes can bond the anions around it in many ways. So further starting structures brought those anions together, or moved one towards the empty site. The most promising new structures, if any, were also relaxed in r²SCAN, and count where it finds them clearly lower. A still lower one isn't ruled out.", "With the Fermi level at the valence-band top, the formation energy is 5.86 eV at a charge of −2. By these runs that charge is never stable.", "With the Fermi level less than 1.59 eV below the conduction-band bottom its energy is below zero, so it would form until it had pushed the Fermi level back.", "The remaining notes are on the crystal's structure and ground state.", "The ground state's band edges weren't searched for again with spin–orbit coupling, so its gap with that may be too wide.", "Without spin–orbit coupling, a wide gap in r²SCAN of an oxide of Bi is typically within about 10% of the measured edge of absorption."], "on_the_method": {"known_error": "This sort of defect wasn't checked systematically, but donors' levels deeper than 0.1 eV were 0.4 eV from measured ones on average, and anion vacancies' 0.6 eV; formation energies were 0.5 eV off for Schottky and Frenkel pairs, nearly all in halides, and a like calculation of neutral oxygen vacancies was 0.8 eV off."}}, "run_times": {"this_property": ["Our DFT code, r²SCAN single point, 2 runs (37 atoms): 15 s (25 k-points) and 37 s (80 k-points) on 16 vCPUs (AMD EPYC).", "Our DFT code, HSE06 single point with band energies (37 atoms, 15 k-points, bands at 6 k-points): 19 min on 16 vCPUs (Intel Xeon).", "Our DFT code, r²SCAN single point with band energies (37 atoms, 36 k-points, bands at 4 k-points): 30 s on 16 vCPUs (Intel Xeon).", "Our DFT code, r²SCAN DFPT Γ-point phonons, permittivity and Born charges with their ground state (37 atoms, 25 k-points, further k-points of its own for the field's response): 4.6 min on 16 vCPUs (AMD EPYC).", "Our DFT code, r²SCAN DFPT Γ-point phonons with their ground state (37 atoms, 80 k-points): 14 min on 16 vCPUs (AMD EPYC).", "pydefect, finite-size charge corrections, 55 runs: 2 to 7 s each on 4 vCPUs, summing to 2.5 min.", "Its runs, timed or not, include those on the perfect crystal, and any on an element, but not those behind its hull of competing phases."]}}